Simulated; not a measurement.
{"formula": "C15H18BrNO4S", "space_group": "P2_1", "property": "Bader charges", "method": {"name": "r²SCAN+rVV10, with Bader's analysis of the density", "program": "our DFT code", "known_error": "In our tests on over 100 crystals, our DFT code's and VASP's mean charges of an element differed by 0.01 e in the median, and by about 0.3 e at most, in perchlorates, where our DFT code's match a calculation with all the electrons."}, "notes": ["Sites are numbered by element in the order of the structure's list, and are given only where an element's atoms differ by 0.05 e or more.", "A Bader charge is not an oxidation state: in a salt it's usually smaller, and in an alloy it also counts how the atoms share the space.", "Our own script averages the atoms' charges, and gives any maximum of the density on a bond between two like atoms of a non-metal or metalloid to those atoms.", "The remaining notes are on the crystal's structure and ground state.", "In a crystal of molecules, the gap in r²SCAN+rVV10 was typically 35 to 45% narrower than by G₀W₀ in our tests."], "structure": {"cell": {"a": 10.271, "b": 6.418, "c": 12.482, "beta": 104.1}, "sites": [["C", "2a", -0.0036, 0.0031, 0.3636], ["C", "2a", 0.0109, 0.6681, 0.7105], ["C", "2a", 0.0795, 0.3321, 0.3203], ["C", "2a", 0.0918, 1, 0.4637], ["C", "2a", 0.1096, 0.6651, 0.8214], ["C", "2a", 0.1748, 0.3327, 0.4205], ["C", "2a", 0.1816, 0.1648, 0.4919], ["C", "2a", 0.2079, 0.4508, 0.9976], ["C", "2a", 0.2897, 0.4167, 0.912], ["C", "2a", 0.2881, 0.19, 0.8741], ["C", "2a", 0.3153, 0.6451, 0.7598], ["C", "2a", 0.3465, 0.9827, 0.2325], ["C", "2a", 0.4351, 0.3487, 0.2571], ["C", "2a", 0.4846, 0.5789, 0.5934], ["C", "2a", 0.4661, 0.1198, 0.2835], ["H", "2a", 0.0742, 0.3758, 0.6589], ["H", "2a", 0.0964, 0.8698, 0.5198], ["H", "2a", 0.1289, 0.8232, 0.8535], ["H", "2a", 0.2037, 0.3114, 0.0463], ["H", "2a", 0.2419, 0.4644, 0.4424], ["H", "2a", 0.2489, 0.58, 0.0523], ["H", "2a", 0.2559, 0.1649, 0.5702], ["H", "2a", 0.2601, 0.0169, 0.7455], ["H", "2a", 0.2631, 0.0193, 0.2694], ["H", "2a", 0.3151, 0.0069, 0.1433], ["H", "2a", 0.3956, 0.4512, 0.9493], ["H", "2a", 0.3366, 0.3852, 0.2704], ["H", "2a", 0.3723, 0.8186, 0.2483], ["H", "2a", 0.399, 0.6775, 0.5567], ["H", "2a", 0.4321, 0.3791, 0.1704], ["H", "2a", 0.4569, 0.4152, 0.579], ["H", "2a", 0.4339, 0.1116, 0.4463], ["H", "2a", 0.4906, 0.9511, 0.6918], ["O", "2a", 0.2549, 0.1676, 0.7659], ["O", "2a", 0.2784, 0.7929, 0.6962], ["O", "2a", 0.3196, 0.0484, 0.94], ["O", "2a", 0.4312, 0.5451, 0.773], ["N", "2a", 0.2384, 0.5647, 0.8234], ["S", "2a", 0.0401, 0.5139, 0.9187], ["Br", "2a", 0.0728, 0.5672, 0.2259]], "relaxed_in": "r²SCAN+rVV10", "starting_structure": "a measured one from the Crystallography Open Database"}, "values": {"mean_charges_e": {"C": 0.31, "H": 0.09, "O": -1.22, "N": -1.23, "S": 0.03, "Br": -0.08}, "charges_of_unlike_sites_e": {"C1": -0.03, "C2": 0.02, "C3": -0.13, "C4": -0.02, "C5": 0.28, "C6": 0.0, "C7": -0.04, "C8": -0.09, "C9": 0.38, "C10": 1.7, "C11": 2.16, "C12": -0.02, "C13": -0.02, "C14": -0.02, "C15": 0.44, "H1": 0.09, "H2": 0.09, "H3": 0.1, "H4": 0.09, "H5": 0.07, "H6": 0.06, "H7": 0.06, "H8": 0.66, "H9": 0.03, "H10": 0.05, "H11": 0.1, "H12": 0.03, "H13": 0.02, "H14": 0.03, "H15": 0.02, "H16": 0.01, "H17": 0.03, "H18": 0.03, "O1": -1.23, "O2": -1.27, "O3": -1.25, "O4": -1.15}, "mean_basin_volumes_Å3": {"C": 8.8, "H": 6.5, "O": 16.4, "N": 10.1, "S": 26.9, "Br": 33.1}}, "ground_state": {"method": "r²SCAN+rVV10", "program": "our DFT code", "energy_above_hull_meV_per_atom": 194, "magnetic_order": "none"}, "notes_on_the_results": {"notes": ["The basins leave out 4% of the cell, where the density is under 0.001 electrons per bohr³.", "The remaining notes are on the crystal's structure and ground state.", "Its volume ends 7% smaller than in the measured structure from which it began. The calculation leaves out thermal and zero-point expansion."]}, "run_times": {"this_property": ["Our DFT code, r²SCAN+rVV10 single point with Bader charges (80 atoms, 48 k-points): 42 s on 16 vCPUs (AMD EPYC)."]}}